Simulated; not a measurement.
{"formula": "Pb2PaCl8", "space_group": "C2/m", "property": "magnetic ground state among collinear orders", "method": {"name": "r²SCAN+rVV10", "program": "dft", "known_error": "On compounds of Ce, Yb and the actinides in our tests, it told rightly whether a magnet has a net moment or is an antiferromagnet in 29 of 41, and gave moments to 30 of 43 that have no magnetic order. Its competing phases and elements may have used any of our builds. Put on one zero, their energies agreed within 0.13 meV per atom in nine of ten, but about one magnetic run in fifty ended in another state."}, "notes": ["The moments are spins alone, and a site's is that within a sphere whose radius is about 0.4 of its atom's shortest bond.", "The values with spin–orbit coupling rest on a further run, with no atom moved and the spins started along c. All the others leave it out.", "Few compounds of Pa have been made, so a missing competing phase is likelier than usual.", "A partly filled 5f shell has several states in r²SCAN, and a calculation can end in one that is up to 0.1 eV per atom above the lowest, with another gap and another ranking of the magnetic orders.", "The moments on protactinium are the spins alone, without the orbital moment, which opposes the spin and is usually as large or larger. The real moments on protactinium, and their order, may be quite different, or they may vanish.", "r²SCAN puts the filled 5f levels of protactinium too high and the empty ones too low, so the real gap may be much wider than r²SCAN's, as it was by 1.5 to 2 eV in our tests of three dioxides.", "The ground state's two gaps alone don't show whether spin–orbit coupling has inverted the bands.", "With spin–orbit coupling a gap in r²SCAN+rVV10 is usually too narrow, unless the bands are inverted, so it needn't be nearer the real one than the gap without."], "caution": "Some of these results are doubtful; see the notes after them.", "structure": {"cell": {"a": 13.495, "b": 6.53, "c": 7.684, "beta": 92.5}, "sites": [["Pb", "4i", 0.1406, 0, 0.5352], ["Pa", "2a", 0, 0, 0], ["Cl", "4i", 0.1879, 0, 0.9088], ["Cl", "4i", 0.3133, 0, 0.3982], ["Cl", "8j", 0.042, 0.2573, 0.2589]], "relaxed_in": "r²SCAN+rVV10", "starting_structure": "a calculated one from the Alexandria database"}, "values": {"magnetic_order": "ferromagnetic", "kind_of_order_is_decided_in_this_method": false, "net_moment_μB_per_formula_unit": 1.0, "magnetisation_T": 0.034, "site_moments_μB": {"Pa": 0.92}, "with_spin_orbit": {"sizes_of_spin_moments_μB": {"Pa": 0.85}, "net_spin_moment_μB_per_formula_unit": 0.93}, "without_it_on_the_same_k_points": {"sizes_of_spin_moments_μB": {"Pa": 0.92}, "net_spin_moment_μB_per_formula_unit": 1.0}, "list_of_orders": [{"order": "spins opposed in all of the Pa–Pa pairs at 6.53 Å, half at 7.50 Å and none at 7.68 Å", "energy_meV_per_magnetic_atom": -0.1}, {"order": "spins opposed in all of the Pa–Pa pairs at 6.53 Å, half at 7.50 Å and all at 7.68 Å", "energy_meV_per_magnetic_atom": 0.0}, {"order": "parallel spins", "energy_meV_per_magnetic_atom": 0}, {"order": "spins opposed in none of the Pa–Pa pairs at 6.53 Å, all at 7.50 Å and none at 7.68 Å", "energy_meV_per_magnetic_atom": 0.0}]}, "ground_state": {"method": "r²SCAN+rVV10", "program": "dft", "energy_above_hull_meV_per_atom": 110}, "notes_on_the_results": {"notes": ["By their coarse meshes of k-points, the list's energies can be several meV off.", "The lowest orders that were compared lie within 1 meV per magnetic atom of each other, so in this method the crystal would order only below about 10 K, if at all, unless other pairs of spins couple more strongly.", "The magnetic order is undecided, since the lowest states are too close to rank with confidence. One of them has opposed spins and no net moment, and the values are for another.", "No state is clearly lower than this one, of those found from 11 collinear starts. The list's distances and energies, per Pa, are from rougher runs with fewer k-points, on the structure relaxed from parallel spins. With the full k-points, and relaxed only where that promised a gain, the best other state lies 0.1 meV per Pa lower. That is so slight that parallel spins are shown by convention. The list leaves out further states, from 0.0 up."]}}